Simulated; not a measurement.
{"film": "amorphous In–Ga–Zn oxide (In:Ga:Zn = 1:4:1)", "defect": "an oxygen vacancy", "method": "Plane-wave PAW DFT in VASP 6.6.1, with the potentials In_d, Ga_d_GW, Zn, O and H, at 450 eV, in a periodic amorphous cell of about 72 metal atoms, made self-consistent at the one k-point (¼, ¼, ¼). Each run begins with a rough one in PBEsol, which in a charged cell gives a BRMIX warning, as it starts from neutral atoms. Every run is a single point at a structure that r²SCAN relaxed in our DFT code, in a cell that a learned potential had quenched. A defect's structure is a minimum from a search about one site. It needn't be the lowest there, nor its charge the stable one. The cell has one defect for about 100 O, and a uniform background cancels any charge. Its O are matched to the perfect film's by the least movement, which also names any vacant site, and a distance from the defect is from the nearest of that site and its H. r²SCAN and LAK are meta-GGAs, and HSE06 is a screened hybrid. A shift is a core electron's binding energy, as XPS sees it, less its element's mean in the perfect cell. An initial-state shift has no hole, and is that of the depth of r²SCAN's 1s level, for the metals too. A shift with the hole comes from the cost in total energy of taking an electron from one atom's O 1s, In 3d, Ga 2p or Zn 2p shell and out of the cell, while the valence electrons relax, without spin, and the atoms and the other core electrons are held. That cost less the 1s level's depth is set against its mean over eight O, or two atoms of that metal, drawn at random from the perfect cell, and the difference is added to the initial-state shift. A defect's cell is aligned with the perfect one on the levels of the half of the atoms that lie furthest from the defect. The atoms described are any hydroxyl's O, the nearest metal to any H on metal and, where electrons are trapped, the nearby metal or pair of metals whose spheres gain most s electrons in r²SCAN. Beside an H, those must also match the metals that hold the electrons in our DFT code. If that leaves no O or no metal, the most changed one is added, which is that within 4 Å whose 1s level the defect moves most, up or down. In, Ga and Zn count as bonded to O within 2.65, 2.35 and 2.5 Å, and to H within 2.45, 2.2 and 2.25, and H to O within 1.3.", "film's_making": "The film is modelled by 8 cubic, periodic and stoichiometric cells of 174 atoms, with no surface and no hydrogen of their own. A learned potential cooled each from a melt, at 10 K/ps from 1,900 to 700 K, at no pressure. r²SCAN relaxed the cells to zero pressure, though a cube keeps a shear stress of about 1 GPa, and aged them: it put a vacancy (neutral, and +2) or a proton at each O, or a hydride beside each metal atom, relaxed, undid that and relaxed again, and kept any form that was over 0.04 eV lower with no O–O or metal–metal bond. A wider search can still find lower ones. A sputtered or ALD film isn't made so, and its structure may differ.", "known_errors": "An initial-state shift can have the wrong sign beside a defect: in our first 450 or so defects, r²SCAN's hole added 0.4 to 1.0 eV at a hydroxyl, and took 0.3 to 1.0 eV from a metal with trapped electrons, 0.2 ± 0.1 from a hydride's metal and 0.1 ± 0.2 from an O beside a vacancy. Beside a charged defect that was alone, with no free carriers, the shifts would be roughly 0.2 eV higher for each positive charge and lower for each negative one, which can be 100% of them, and that isn't added. The few drawn atoms leave the zero of the shifts with a hole unsure by about 0.04 eV, or 8% of a shift of 0.5 eV. In five defects' cells, a cutoff of 600 eV or four k-points moved r²SCAN's shifts by at most 0.01 eV, or 2% of their mean size. Between gases, such shifts were within about 5% of those of PySCF with all electrons, though each metal had only two or three gases. No larger cell was tried, and no second code has repeated a film.", "lab_check": "Against hydroxyls' measured O 1s shifts in eight crystalline hydroxides and oxyhydroxides, r²SCAN's were 14% (0.16 eV) off on average, mostly too small, which passes our bar of 25%. LAK's and HSE06's were 12% off. In amorphous InGaZnO₄, ZnGa₂O₄ and ZnAl₂O₄, seven separations of O 1s from a metal's line, less the same in that metal's own oxide, were 92% (0.23 eV) off in r²SCAN, which misses that bar, though the sources themselves scatter by 0.1 to 0.3 eV. The shifts of metal–metal bonds in GaSe and InSe had the right sign and were 33% too small, but are too few for a test. No shift at a vacancy or a hydride was checked.", "series": "XPS shifts: oxygen vacancies in amorphous In–Ga–Zn oxide (In:Ga:Zn = 1:4:1)", "cell": {"name": "cell 2, site 131", "atoms_with_no_defect": "In12 Ga48 Zn12 O102", "side_Å": 12.82, "film's_density_g/cm³": 5.53}, "charge": "0", "metals_about_the_vacant_site_in_the_perfect_film": "InGa", "atoms_within_4_Å_of_the_defect_or_described_below,_by_their_numbers_in_this_cell,_xyz_in_Å": "the vacant site: 0.00 0.00 0.00; Ga 29: -0.83 1.29 0.60; In 0: -1.00 -1.34 0.20; O 77: 0.28 -2.26 -1.28; O 107: 1.08 0.64 -2.34; O 73: 0.08 2.69 -0.25; Ga 17: 1.41 -1.11 -2.12; O 141: -0.23 1.54 2.40; Zn 69: 1.59 2.17 -1.27; O 85: -2.01 -0.43 -2.23; O 171: -2.16 -0.83 2.26; O 140: -0.01 -2.88 1.67; O 120: -2.64 1.86 0.92; O 93: 3.12 -1.09 -1.42; O 81: -2.66 -2.46 -0.37; Ga 32: -1.36 0.46 3.36; O 76: 3.26 1.78 -0.35; Ga 21: -2.24 1.35 -2.75; O 157: 3.07 -2.35 0.97", "atoms": [{"line": "O 1s of atom 171", "is": "the most changed O within 4 Å", "neighbours_(and_how_many_O_each_metal_has)": "Ga at 1.86 Å (4 O), Ga at 1.87 Å (4 O), Zn at 2.32 Å (5 O), In at 2.42 Å (4 O)", "from_the_defect_Å": 3.23, "in_the_perfect_film": "Ga at 1.89 Å (4 O), Ga at 1.89 Å (4 O), In at 2.27 Å (5 O), Zn at 2.43 Å (5 O)", "moved_from_there_Å": 0.14, "initial-state_shift_in_r²SCAN_eV": -0.07, "of_which_the_change_from_the_perfect_film_eV": -0.35, "shift_with_the_hole_eV": {"r²SCAN": -0.23, "LAK": -0.24, "HSE06": -0.26}}, {"line": "In 3d of atom 0", "is": "a metal with a share of the trapped electrons", "neighbours": "O at 2.08, 2.16, 2.35 and 2.42 Å; nearest metal Ga at 2.67 Å", "from_the_defect_Å": 1.68, "in_the_perfect_film": "O at 2.03, 2.03, 2.12, 2.20 and 2.27 Å; nearest metal Zn at 3.23 Å", "moved_from_there_Å": 0.4, "s_electrons_gained_in_r²SCAN": 0.1, "initial-state_shift_in_r²SCAN_eV": 0.16, "of_which_the_change_from_the_perfect_film_eV": 0.47, "shift_with_the_hole_eV": {"r²SCAN": -0.28, "LAK": -0.26, "HSE06": -0.31}}, {"line": "Ga 2p of atom 29", "is": "a metal with a share of the trapped electrons", "neighbours": "O at 1.87, 1.91 and 1.92 Å; nearest metal In at 2.67 Å", "from_the_defect_Å": 1.65, "in_the_perfect_film": "O at 1.80, 1.83, 1.87 and 1.88 Å; nearest metal Ga at 2.96 Å", "moved_from_there_Å": 0.25, "s_electrons_gained_in_r²SCAN": 0.09, "initial-state_shift_in_r²SCAN_eV": 0.08, "of_which_the_change_from_the_perfect_film_eV": 0.36, "shift_with_the_hole_eV": {"r²SCAN": -0.36, "LAK": -0.4, "HSE06": -0.38}}], "other_atoms_within_4_Å": {"columns": "the atom (and its neighbours), its distance from the defect in Å, its initial-state shift in r²SCAN, and the change in that from the perfect film, in eV", "rows": ["O 77 (InGa2) 2.61 0.07 0.27", "O 107 (Ga2Zn) 2.65 -0.06 0.26", "O 73 (Ga2Zn) 2.70 0.12 0.07", "Ga 17 (4 O) 2.78 -0.39 0.00", "O 141 (Ga3) 2.86 0.13 -0.02", "Zn 69 (4 O) 2.98 -0.15 0.17", "O 85 (Ga3) 3.04 -0.44 0.10", "O 140 (InGaZn2) 3.33 0.41 -0.21", "O 120 (Ga2Zn) 3.36 0.04 -0.17", "O 93 (Ga2Zn) 3.60 -0.33 0.10", "O 81 (In2Ga) 3.64 -0.69 -0.16", "Ga 32 (4 O) 3.66 -0.18 -0.17", "O 76 (Ga2Zn) 3.73 0.20 0.11", "Ga 21 (4 O) 3.80 -0.03 0.01", "O 157 (Ga3) 3.98 -0.03 0.03"]}, "initial-state_shifts_in_r²SCAN_of_the_cell's_101_O": {"mean_change_from_the_perfect_film_of_the_12_within_4_Å_eV": 0.0, "greatest_eV": {"here": 1.36, "at_the_same_sites_in_the_perfect_film": 1.29}, "number_over_+0.8_eV": {"here": 2, "at_the_same_sites_in_the_perfect_film": 1}}, "mean_seconds_for_one_hole_on_16_vCPUs,_with_the_last_two_starting_from_r²SCAN's_orbitals": {"the start in PBEsol": 288, "r²SCAN": 443, "LAK": 460, "HSE06": 3180}, "run_times": ["r²SCAN ground state, with core levels and field gradients, in VASP, 2 runs (173 to 174 atoms): 704 to 726 s each on 16 vCPUs (AMD EPYC).", "single points with a core hole in r²SCAN, then LAK, then HSE06, in VASP, 3 runs (173 atoms): 3,386 to 5,211 s each on 16 vCPUs (AMD EPYC, Intel Xeon).", "LAK ground state, with core levels and field gradients, in VASP (173 atoms): 747 s on 16 vCPUs (AMD EPYC).", "HSE06 ground state, with core levels and field gradients, in VASP (173 atoms): 4,108 s on 16 vCPUs (AMD EPYC)."]}